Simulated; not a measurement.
{"formula": "Hg2TeS", "space_group": "P-4m2", "property": "plasma frequency and Fermi velocity", "method": {"name": "r²SCAN+rVV10", "program": "The DFT code and BoltzTraP2 26.3.1", "known_error": "In our tests on 28 metals, its plasma frequencies missed the measured ones by 13% in the median and were mostly too high, most of all in the magnets Fe and FeSn, at 1.7 and 2.6 times the measured."}, "caution": "Some of these results are doubtful; see the notes after them.", "values": {"plasma_frequency_eV": null, "rms_fermi_velocity_1e5_m_per_s": null, "resistivity_times_mean_free_path_1e-16_ohm_m2": null}, "structure": {"cell": {"a": 4.406, "c": 6.179}, "sites": [["Hg", "2g", 0, 0.5, 0.278], ["Te", "1a", 0, 0, 0], ["S", "1c", 0.5, 0.5, 0.5]], "relaxed_in": "r²SCAN+rVV10", "starting_structure": "a calculated one from the Open Quantum Materials Database"}, "ground_state": {"method": "r²SCAN+rVV10", "program": "dft", "energy_above_hull_meV_per_atom": 53, "magnetic_order": "none"}, "notes_on_the_results": {"notes": ["BoltzTraP2 interpolated the bands from 14742 irreducible k-points. The sums over the Fermi surface are at 300 K, without spin–orbit coupling. The plasma frequency is Drude's, unscreened. All electrons are taken to have one mean free path λ, which isn't calculated. Correlations that make electrons heavier are left out. The figures below failed a check, so they are only a guide, and aren't given as values.", "The plasma frequency is 0.25 eV in the ab plane and 0.20 along c, with a root mean square of 0.23. The root-mean-square velocity is 3.22 × 10⁵ m/s.", "The resistivity times λ is 3100 × 10⁻¹⁶ Ω m² in the ab plane and 5000 along c, with a harmonic mean of 3600. A product of over 999 isn't given as a value, since it is only rough, and the k-mesh's noise can make it far too low.", "With under 0.02 states per eV and atom at the Fermi level the sums are unsure, since the k-meshes may miss or misjudge such small pockets of carriers. The valence and conduction bands overlap by next to nothing, if at all, so the number of carriers depends strongly on the temperature.", "A plasma frequency under 0.2 eV may be mostly the k-mesh's noise.", "The remaining notes are on the crystal's structure and ground state.", "Another structure of this formula, one from Alexandria in space group I-42d, lies 18 meV per atom below the crystal.", "The ground state's bands, in r²SCAN+rVV10, touch or overlap only slightly, and that functional can close a real gap."]}, "run_times": {"this_property": ["r²SCAN+rVV10 single point with band energies, 2 runs (4 atoms, 392 k-points): 12 s (bands at 168 k-points) and 14 s (bands at 75 k-points) on 4 vCPUs (AMD EPYC).", "r²SCAN+rVV10 single point with band energies, 15 runs (4 atoms, 392 k-points): from 7 s (bands at 320 k-points) to 43 s (bands at 3,686 k-points) on 16 vCPUs (AMD EPYC), summing to 4.7 min.", "BoltzTraP2, band interpolation and Boltzmann transport, 5 runs (4 atoms, 3 bands): from 2 s (75 irreducible k-points) to 46 s (2,640 irreducible k-points) on 4 vCPUs (Intel Xeon), summing to 60 s.", "BoltzTraP2, band interpolation and Boltzmann transport, 2 runs (4 atoms, 3 bands): 3.9 min (7,260 irreducible k-points) and 24 min (14,742 irreducible k-points) on 32 vCPUs (Intel Xeon).", "Together these used 16 vCPU-hours."]}}